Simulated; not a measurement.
{"formula": "ZnP2O6", "space_group": "C2/c", "property": "phonon spectrum", "method": {"name": "harmonic phonons by finite displacements in r²SCAN", "program": "The DFT code for the forces and phonopy 4.13 for the interpolation, with our own scripts for the force constants and sums", "known_error": "In our tests of r²SCAN on insulators without moments, the highest optical frequency at Γ, without any longitudinal shift, was typically 1.3% from the measured one (91 crystals) and the entropy at 298 K 1.2% (62), with nine in ten within about 6 and 4%, but one soft polar mode was 30% too low."}, "notes": ["The force constants are from frozen waves at 9 distinct wavevectors, on a superlattice that is at least 13 Å across.", "The LO–TO splitting is from Born charges and ε∞ found by perturbation theory with r²SCAN.", "The optical frequencies at Γ are without the shift of the longitudinal modes.", "The sums over the modes are given whether or not the crystal survives to each temperature, and leave out anharmonicity and thermal expansion.", "An instability between the calculated wavevectors could be missed, as could a weak one to a uniform strain.", "The Debye temperature is that of a Debye spectrum with the same mean frequency, and can lie far from the usual one, which rests on the sound waves.", "The dispersion's lines are in the reciprocal axes of the conventional cell, and run from Γ up to the wave that doubles the primitive cell. A point with * is interpolated, which is least sure for the lowest branches, and can make a real mode imaginary. At ζ = 0 the longitudinal modes have their shift for that direction.", "Wavevectors q are in the reciprocal axes of the conventional cell.", "The remaining notes are on the crystal's structure and ground state.", "The gap in r²SCAN is typically 20 to 30% too narrow, by our tests."], "structure": {"cell": {"a": 9.752, "b": 8.874, "c": 4.982, "beta": 108.44}, "sites": [["Zn", "4e", 0, 0.117, 0.25], ["P", "8f", 0.2132, 0.4101, 0.241], ["O", "8f", 0.125, 0.0734, 0.6578], ["O", "8f", 0.148, 0.494, 0.4584], ["O", "8f", 0.1495, 0.2571, 0.191]], "relaxed_in": "r²SCAN", "starting_structure": "a measured one from the Crystallography Open Database"}, "values": {"has_imaginary_modes": false, "highest_frequency_cm-1": 1355, "optical_frequencies_at_gamma_cm-1": [98, 104, 107, 121, 131, 139, 162, 174, 180, 187, 201, 213, 240, 244, 279, 304, 313, 329, 350, 352, 359, 365, 372, 380, 382, 453, 456, 470, 485, 512, 550, 559, 562, 567, 570, 692, 721, 776, 779, 885, 888, 1025, 1044, 1060, 1071, 1109, 1172, 1238, 1238, 1255, 1260], "highest_longitudinal_frequency_at_gamma_cm-1": 1339, "frequencies_at_zone_boundary_cm-1": {"q = (1, 0, 0)": [58, 65, 88, 94, 113, 118, 121, 147, 149, 161, 178, 182, 191, 201, 219, 235, 251, 276, 296, 313, 320, 356, 360, 366, 368, 369, 376, 388, 452, 457, 462, 484, 512, 551, 559, 566, 567, 577, 699, 730, 773, 782, 886, 887, 1045, 1046, 1059, 1085, 1110, 1169, 1220, 1226, 1255, 1355], "q = (1/2, 1/2, 0)": [67, 71, 78, 97, 102, 110, 115, 138, 142, 166, 171, 172, 186, 211, 230, 243, 250, 256, 304, 320, 336, 337, 356, 360, 365, 370, 380, 383, 454, 467, 470, 472, 542, 548, 557, 563, 569, 573, 700, 722, 776, 779, 885, 888, 1037, 1051, 1067, 1074, 1139, 1155, 1227, 1240, 1263, 1338], "q = (1/2, 1/2, 1/2)": [72, 102, 107, 118, 119, 128, 137, 142, 177, 180, 197, 214, 221, 221, 242, 250, 259, 275, 298, 306, 321, 324, 343, 350, 359, 362, 427, 427, 431, 433, 487, 489, 501, 507, 587, 590, 594, 601, 708, 713, 735, 738, 993, 1001, 1013, 1029, 1086, 1087, 1114, 1117, 1238, 1241, 1252, 1279], "q = (0, 0, 1/2)": [92, 92, 99, 99, 128, 128, 149, 149, 167, 167, 219, 219, 225, 225, 249, 249, 257, 257, 304, 304, 316, 316, 336, 336, 372, 372, 427, 427, 433, 433, 477, 477, 514, 514, 585, 585, 605, 605, 715, 715, 731, 731, 989, 989, 1033, 1033, 1101, 1101, 1112, 1112, 1243, 1243, 1252, 1252], "q = (1, 0, 1/2)": [108, 108, 111, 111, 121, 121, 137, 137, 184, 184, 202, 202, 222, 222, 248, 248, 259, 259, 312, 312, 314, 314, 340, 340, 364, 364, 424, 424, 438, 438, 478, 478, 517, 517, 586, 586, 597, 597, 704, 704, 742, 742, 1002, 1002, 1010, 1010, 1094, 1094, 1110, 1110, 1221, 1221, 1285, 1285]}, "dispersion_cm-1": {"(ζ, 0, 0)": {"ζ = 0": [0, 0, 0, 98, 106, 107, 121, 131, 139, 162, 174, 180, 187, 201, 217, 240, 279, 297, 304, 313, 329, 350, 352, 359, 365, 372, 380, 387, 453, 456, 470, 485, 512, 550, 559, 562, 567, 570, 707, 721, 776, 779, 885, 888, 1025, 1044, 1060, 1071, 1149, 1172, 1238, 1238, 1255, 1329], "ζ = 1/2*": [48, 52, 82, 99, 102, 113, 115, 128, 141, 165, 170, 181, 183, 212, 219, 238, 259, 286, 298, 314, 325, 353, 353, 362, 369, 376, 378, 386, 450, 453, 472, 484, 513, 550, 558, 564, 569, 570, 708, 722, 774, 781, 885, 888, 1032, 1049, 1059, 1078, 1139, 1162, 1226, 1232, 1259, 1343], "ζ = 1": [58, 65, 88, 94, 113, 118, 121, 147, 149, 161, 178, 182, 191, 201, 219, 235, 251, 276, 296, 313, 320, 356, 360, 366, 368, 369, 376, 388, 452, 457, 462, 484, 512, 551, 559, 566, 567, 577, 699, 730, 773, 782, 886, 887, 1045, 1046, 1059, 1085, 1110, 1169, 1220, 1226, 1255, 1355]}, "(0, ζ, 0)": {"ζ = 0": [0, 0, 0, 98, 104, 107, 131, 139, 139, 162, 174, 180, 187, 213, 220, 240, 244, 279, 304, 317, 338, 350, 352, 359, 365, 372, 381, 382, 453, 456, 472, 485, 549, 549, 559, 562, 567, 584, 692, 721, 776, 779, 885, 888, 1042, 1044, 1071, 1087, 1109, 1172, 1238, 1238, 1260, 1339], "ζ = 1/2*": [54, 64, 87, 101, 108, 110, 122, 130, 146, 161, 169, 182, 187, 204, 233, 237, 250, 261, 306, 317, 333, 345, 354, 361, 362, 374, 375, 383, 458, 464, 469, 471, 538, 548, 557, 566, 567, 581, 694, 727, 776, 778, 885, 887, 1044, 1046, 1065, 1086, 1109, 1171, 1230, 1245, 1247, 1346], "ζ = 1": [58, 65, 88, 94, 113, 118, 121, 147, 149, 161, 178, 182, 191, 201, 219, 235, 251, 276, 296, 313, 320, 356, 360, 366, 368, 369, 376, 388, 452, 457, 462, 484, 512, 551, 559, 566, 567, 577, 699, 730, 773, 782, 886, 887, 1045, 1046, 1059, 1085, 1110, 1169, 1220, 1226, 1255, 1355]}, "(0, 0, ζ)": {"ζ = 0": [0, 0, 0, 98, 105, 107, 121, 131, 139, 171, 174, 180, 187, 201, 218, 240, 246, 279, 304, 313, 329, 350, 352, 359, 365, 372, 380, 382, 456, 470, 485, 512, 546, 559, 562, 567, 567, 570, 692, 721, 776, 779, 888, 1024, 1025, 1044, 1060, 1071, 1134, 1172, 1238, 1238, 1255, 1268], "ζ = 1/4": [59, 63, 90, 111, 115, 126, 145, 155, 172, 173, 179, 185, 212, 213, 232, 241, 247, 268, 281, 298, 318, 343, 348, 358, 360, 377, 391, 404, 444, 466, 470, 510, 529, 534, 571, 577, 581, 596, 694, 719, 753, 765, 924, 1023, 1027, 1049, 1070, 1074, 1125, 1153, 1239, 1242, 1251, 1264], "ζ = 1/2": [92, 92, 99, 99, 128, 128, 149, 149, 167, 167, 219, 219, 225, 225, 249, 249, 257, 257, 304, 304, 316, 316, 336, 336, 372, 372, 427, 427, 433, 433, 477, 477, 514, 514, 585, 585, 605, 605, 715, 715, 731, 731, 989, 989, 1033, 1033, 1101, 1101, 1112, 1112, 1243, 1243, 1252, 1252]}}, "density_of_states": {"bin_width_cm-1": 100, "percent_of_modes": [5, 17, 14, 14, 9, 11, 2, 6, 1, 3, 8, 4, 6, 1]}, "mean_frequency_cm-1": 520, "mean_frequency_by_element_cm-1": {"Zn": 173, "P": 640, "O": 538}, "debye_temperature_of_the_mean_frequency_K": 998, "widest_gap_cm-1": 103, "branch_groups": [{"branches": 38, "range_cm-1": [0, 608], "kinetic_energy_percent": {"O": 67, "P": 17, "Zn": 16}}, {"branches": 4, "range_cm-1": [689, 782], "kinetic_energy_percent": {"P": 54, "O": 46}}, {"branches": 8, "range_cm-1": [885, 1172], "kinetic_energy_percent": {"O": 79, "P": 21}}, {"branches": 4, "range_cm-1": [1219, 1355], "kinetic_energy_percent": {"O": 57, "P": 43}}], "zero_point_energy_meV_per_atom": 96.7, "vibrational_free_energy_meV_per_atom": {"50 K": 97, "100 K": 95, "200 K": 88, "298 K": 75, "600 K": 5, "1000 K": -140}, "vibrational_entropy_J_per_K_mol_atoms": {"50 K": 0.9, "100 K": 3.7, "200 K": 10.0, "298 K": 15.6, "600 K": 28.6, "1000 K": 40.1}, "isochoric_heat_capacity_J_per_K_mol_atoms": {"50 K": 2.2, "100 K": 6.2, "200 K": 12.1, "298 K": 15.8, "600 K": 21.2, "1000 K": 23.4}, "isochoric_specific_heat_at_298_K_J_per_g_K": 0.636, "mean_on_site_force_constant_N_per_m": {"Zn": 147, "P": 1017, "O": 392}, "rms_displacement_along_one_axis_at_298_K_Å": {"Zn": 0.085, "P": 0.071, "O": 0.094}, "rms_displacement_along_one_axis_at_0_K_Å": {"Zn": 0.043, "P": 0.04, "O": 0.058}, "rms_displacement_by_axis_at_298_K_Å": {"Zn": {"a": 0.082, "b": 0.09, "c": 0.087}, "P": {"a": 0.07, "b": 0.077, "c": 0.065}, "O": {"a": 0.088, "b": 0.102, "c": 0.09}}}, "ground_state": {"method": "r²SCAN", "program": "dft", "energy_above_hull_meV_per_atom": 0, "magnetic_order": "none"}, "notes_on_the_results": {"notes": ["The zone's boundary is listed only where a wave doubles the cell. The softest mode there has 64% of its kinetic energy on O and 34% on P, and moves the atoms mostly along b. O moves furthest."]}, "run_times": {"this_property": ["r²SCAN single point, 29 runs (18 atoms, 64 k-points): 15 to 21 s each on 4 vCPUs (AMD EPYC), summing to 8.9 min.", "r²SCAN single point, 151 runs: from 7 s (36 atoms, 32 k-points) to 25 s (72 atoms, 16 k-points) on 16 vCPUs (AMD EPYC), summing to 36 min.", "r²SCAN DFPT permittivity and Born charges with their ground state (18 atoms, 48 k-points, further k-points of its own for the field's response): 13 s on 16 vCPUs (AMD EPYC).", "phonopy, phonon spectrum and thermal properties from given force constants (18 atoms): 7 s on 4 vCPUs (AMD EPYC).", "phonopy, phonon density of states from given force constants (18 atoms): 4 s on 4 vCPUs (AMD EPYC).", "phonopy, phonon dispersion from given force constants (18 atoms): 2 s on 4 vCPUs (AMD EPYC).", "Together these used 10 vCPU-hours."]}}